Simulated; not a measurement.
{"formula": "Y4NS2", "space_group": "R-3m", "property": "relaxed structure and formation energy", "method": {"name": "r²SCAN", "program": "dft", "known_error": "On compounds other than oxides and halides in our tests, it missed measured formation enthalpies by 0.06 eV per atom and volumes by 1.6% on average. Its competing phases and elements may have used any of our builds. Put on one zero, their energies agreed within 0.13 meV per atom in nine of ten, but about one magnetic run in fifty ended in another state."}, "notes": ["A learned potential took the relaxation's first steps, and DFT finished it. No distortion of lower symmetry was looked for, except any that an order of spins or orbitals brings, so the crystal may be unstable against one.", "The hull is built from a list of measured and predicted phases of these elements, in the same method. Most of those were relaxed by a learned potential and then loosely by DFT, which in a few left the potential's cell as it was.", "In our tests the cohesive energies of 22 transition metals missed by 0.4 eV per atom on average, and a compound carries its elements' errors in proportion.", "The states at the Fermi level are averaged over about 0.1 eV.", "A label such as Y1 counts that element's sites, in the structure's order.", "The formation energy is relative to hcp Y (ferromagnetic in r²SCAN, unlike the real metal; the moments lower that metal by about 40 meV per Y atom), N₂ molecules and orthorhombic S₈.", "Our list of phases has no other structure of this formula, so none was compared.", "r²SCAN can give a metal moments that are too large, or that the real one lacks, and can choose the wrong order."], "structure": {"cell": {"a": 3.682, "c": 37.686}, "sites": [["Y", "6c", 0, 0, 0.1287], ["Y", "6c", 0, 0, 0.2988], ["N", "3a", 0, 0, 0], ["S", "6c", 0, 0, 0.4148]], "relaxed_in": "r²SCAN", "before_relaxation": {"source": "a calculated one from the Alexandria database", "space_group": "R-3m", "cell": {"a": 3.691, "c": 37.84}, "sites": [["Y", "6c", 0, 0, 0.1285], ["Y", "6c", 0, 0, 0.2985], ["N", "3a", 0, 0, 0], ["S", "6c", 0, 0, 0.4148]]}}, "values": {"formation_energy_eV_per_atom": -1.841, "energy_above_hull_meV_per_atom": 19, "cohesive_energy_eV_per_atom": 5.72, "band_gap_eV": 0.0, "states_at_fermi_level_per_eV_per_atom": 0.27, "unenhanced_sommerfeld_coefficient_mJ_per_K2_per_mol_of_atoms": 0.64, "density_g_per_cm3": 4.88, "volume_Å3_per_atom": 21.07, "magnetic_order": "antiferromagnetic", "kind_of_order_is_decided_in_this_method": true, "net_moment_μB_per_formula_unit": 0.0, "dimensions_of_bonding": 3, "is_polar": false, "nearest_neighbours_Å": {"Y–N": 2.49, "Y–S": 2.77}, "neighbours": {"Y1": "3 S at 2.77 Å and 9 Y (3 at 3.57 and 6 at 3.68 Å)", "Y2": "3 N at 2.49 Å, 3 S at 2.77 Å and 9 Y (3 at 3.36 and 6 at 3.68 Å) [YN₃S₃ octahedron, angles 83 to 95°]", "N": "6 Y at 2.49 Å", "S": "6 Y at 2.77 Å"}, "lowest_mixture_of_other_formulas": [{"formula": "Y6S5", "space_group": "C2/m", "share_of_atoms": 0.629, "formation_energy_eV_per_atom": -2.068, "structure_is_from": "Alexandria"}, {"formula": "YN", "space_group": "Fm-3m", "share_of_atoms": 0.286, "formation_energy_eV_per_atom": -1.959, "structure_is_from": "the Materials Project"}, {"formula": "Y", "share_of_atoms": 0.086}], "energy_above_that_mixture_meV_per_atom": 19}, "notes_on_the_results": {"notes": ["Through its 3 S, Y1 shares edges with 3 Y, and corners with 9 Y (Y–S–Y 83 to 180°). Through its 3 N and 3 S, Y2 shares edges with 12 Y, and corners with 6 Y (Y–N/S–Y 180°).", "Its electrons could fill whole bands, but these overlap the next by at least 1.27 eV."]}, "run_times": {"relaxation_and_ground_state": ["The learned potential PET-MAD, first guess at the structure, which DFT may not use (7 atoms): 14 s on 4 vCPUs (AMD EPYC).", "r²SCAN single point, 10 runs: from 7 s (7 atoms, 256 k-points, light settings) to 22 s (7 atoms, 675 k-points, spin-polarised) on 4 vCPUs (AMD EPYC), summing to 2.3 min.", "r²SCAN single point, 7 runs (spin-polarised): from 9 s (7 atoms, 784 k-points) to 41 s (28 atoms, 64 k-points, light settings) on 16 vCPUs (AMD EPYC), summing to 2.3 min.", "r²SCAN relaxation, 2 runs (spin-polarised): 9 s (7 atoms, 256 k-points, 5 steps) and 18 s (14 atoms, 392 k-points, 4 steps) on 16 vCPUs (AMD EPYC).", "r²SCAN single point with band energies (14 atoms, 392 k-points, bands at 91 k-points, spin-polarised): 28 s on 16 vCPUs (AMD EPYC).", "Together these used 62 vCPU-minutes."]}}